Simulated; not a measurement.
{"formula": "Rb2NpIr3O12", "space_group": "R-3m", "property": "magnetic ordering temperature, exchange couplings and magnons", "method": {"name": "r²SCAN linear response, with a classical Monte Carlo", "program": "The DFT code and UppASD 6.0.2", "known_error": "Our tests had too few crystals with such spins to give its error, but a weak ferromagnet's temperature can be over ten times too high."}, "notes": ["These values belong to the calculated collinear order, which may well not be the real one, and another order would have others.", "The spins are turned slightly, with all the electrons free to relax, and the energy is mapped on E = −Σ J e·e over pairs of unit vectors, so a positive J favours parallel spins.", "The response is on a k-mesh of 343 points, with 192 empty bands and a smearing of 0.1 eV.", "The Curie–Weiss temperature is much rougher than an ordering temperature, and can have the wrong sign where couplings compete.", "An element's sites are numbered as they come in the structure.", "The remaining notes are on the crystal's structure and ground state.", "A partly filled 5f shell has several states in r²SCAN, and a calculation can end in one that is up to 0.1 eV per atom above the lowest, with another gap and another ranking of the magnetic orders.", "The ground state's moments on neptunium are the spins alone, without the orbital moments that spin–orbit coupling brings. The real moments on neptunium, and their order, may be quite different, or they may vanish.", "r²SCAN puts the filled 5f levels of neptunium too high and the empty ones too low, which can close a gap, and then makes its magnetic order unreliable.", "Without a U, r²SCAN can turn an insulating oxide or halide with moments into a metal.", "The magnetic orders were compared without spin–orbit coupling, which is strong on Ir, and can change which is lowest.", "r²SCAN can give a metal moments that are too large, or that the real one lacks, and can choose the wrong order."], "caution": "Some of these results are doubtful; see the notes after them.", "structure": {"cell": {"a": 7.148, "c": 18.499}, "sites": [["Rb", "6c", 0, 0, 0.3844], ["Np", "3a", 0, 0, 0], ["Ir", "9d", 0.5, 0, 0.5], ["O", "18h", 0.1309, 0.8691, 0.182], ["O", "18h", 0.1371, 0.8629, 0.9372]], "relaxed_in": "r²SCAN", "starting_structure": "a calculated one from the Alexandria database"}, "values": {"curie_temperature_K": null}, "ground_state": {"method": "r²SCAN", "program": "dft", "energy_above_hull_meV_per_atom": 22, "magnetic_order": "ferrimagnetic", "kind_of_order_is_decided_in_this_method": false}, "notes_on_the_results": {"notes": ["Because of the f moments of Np, none of the figures below is given as a value.", "An oxide or a halide without a gap is often a false metal, whose couplings can be far from the real crystal's.", "In this calculation it is a metal. Its spins are Np 1.05 and Ir 1.08 μB, with what they induce around them. The moment on O1 (0.13 μB) counts as induced, and not as a spin. Spin–orbit coupling is left out, and the functional describes the f moments of Np badly, so what follows may be far from the truth.", "The chief couplings in meV, each with the first atom's number of such neighbours and how their spins lie: Ir–Ir −9.4 (1.33 at 3.57 Å, parallel), −2.3 (2.67 at 3.57 Å, opposed), +3.4 (1.33 at 6.19 Å, parallel), +0.7 (2.67 at 6.19 Å, opposed), −0.6 (4 at 6.50 Å, 67% opposed), −0.5 to +11.0 (6 at 7.15 Å, parallel), +0.7 (1.33 at 7.42 Å, parallel), −0.7 (2.67 at 7.42 Å, parallel), −0.1 (2 at 7.42 Å, parallel); Np–Ir −1.3 (6 at 3.71 Å, 67% opposed). They are chosen by strength, number and nearness, and the strongest left out is Ir–Ir −0.9 (1.33 at 10.72 Å, parallel), −0.6 (2.67 at 10.72 Å, opposed).", "All of one atom's couplings add up to: Np +5.38, Ir +30.4 meV. In such a sum each counts as positive where it favours this order. The model fades them out between 7 and 14 Å, and each sum is of the faded ones, though the chief couplings are given whole. Pairs that the crystal's symmetry relates have different couplings in this order, which no Heisenberg model on a rigid lattice would give. One cause may be that the order strains the cell, so that the pairs' lengths differ from those listed by up to 0.02 Å. The couplings are therefore averaged, and then add up to: Np +3.06, Ir +38.5 meV. In the model, parallel spins lie 11 meV per spin above this order, with the structure held.", "Cooled in UppASD, the model ends in a spiral or canted state, 0.45 meV per spin below this order. That gain is 3.0% of the cooled state's energy. In that state the Ir–Ir pairs at 3.57 Å that are parallel in this order have a mean cosine of −0.13, and the Ir–Ir pairs at 3.57 Å that are opposed in this order have a mean cosine of −0.66. That is for the averaged couplings. With those that were calculated, a small turn lowers this order's energy markedly, so a canted state or another order may lie lower.", "In a classical Monte Carlo (UppASD) the cooled state orders at 92 K, against 156 K in mean field. That state isn't the collinear order that was calculated. Couplings from small turns may not hold so far from the calculated order, so they suggest only that turning some spins would lower it. Moments this small change their size as they turn, which the model leaves out, so the temperatures may be wrong by a factor of two or more. The Curie–Weiss temperature is +35 K. In a ferrimagnet the Curie–Weiss temperature describes only the susceptibility far above the transition, and says little about the transition itself.", "The remaining notes are on the crystal's structure and ground state.", "The magnetic order is undecided, since the orders that were compared may have ended in different structures or states.", "In its magnetic order, a distortion strains the crystal by up to 0.3% and shifts atoms by up to 0.04 Å, which is averaged out in the structure that is given.", "Spin–orbit coupling takes the ground state's density of states at the Fermi level from 0.26 to 0.40 per eV per atom."]}, "run_times": {"this_property": ["r²SCAN single point (18 atoms, 60 k-points, spin-polarised, light settings): 17 s on 16 vCPUs (Intel Xeon).", "r²SCAN single point with exchange couplings (18 atoms, 7×7×7 k-mesh, spin-polarised): 66 min on 32 vCPUs (Intel Xeon).", "UppASD, classical Heisenberg Monte Carlo temperature scan with the model's ground state (4 spins and 344 couplings per cell, supercells of some thousands of spins): 46 s on 16 vCPUs (AMD EPYC).", "Together these used 36 vCPU-hours."]}}